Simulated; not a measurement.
{"formula": "BaPd3As", "space_group": "P4/nmm", "property": "plasma frequency and Fermi velocity", "method": {"name": "r²SCAN", "program": "The DFT code and BoltzTraP2 26.3.1", "known_error": "In our tests on 28 metals, its plasma frequencies missed the measured ones by 13% in the median and were mostly too high, most of all in the magnets Fe and FeSn, at 1.7 and 2.6 times the measured."}, "notes": ["BoltzTraP2 interpolated the bands from 252 irreducible k-points. The sums over the Fermi surface are at 300 K, without spin–orbit coupling. The plasma frequency is Drude's, unscreened. All electrons are taken to have one mean free path λ, which isn't calculated. Correlations that make electrons heavier are left out."], "values": {"plasma_frequency_eV": 2.92, "rms_fermi_velocity_1e5_m_per_s": 3.62, "resistivity_times_mean_free_path_1e-16_ohm_m2": 22.4, "lowest_plasma_frequency_eV": 2.88, "highest_plasma_frequency_eV": 2.99, "resistivity_times_mean_free_path_along_best_axis_1e-16_ohm_m2": 19.7, "resistivity_times_mean_free_path_along_worst_axis_1e-16_ohm_m2": 24.0}, "structure": {"origin_choice": 2, "cell": {"a": 6.196, "c": 5.412}, "sites": [["Ba", "2a", 0.75, 0.25, 0], ["Pd", "2c", 0.25, 0.25, 0.172], ["Pd", "4e", 0, 0, 0.5], ["As", "2c", 0.25, 0.25, 0.718]], "relaxed_in": "r²SCAN", "starting_structure": "a calculated one, made by putting other elements into a structure from the Materials Project or the Crystallography Open Database and relaxing it with the learned potential PET-OMat"}, "ground_state": {"method": "r²SCAN", "program": "dft", "energy_above_hull_meV_per_atom": 30, "magnetic_order": "none"}, "notes_on_the_results": {"notes": ["The plasma frequency is 2.88 eV in the ab plane and 2.99 along c, with a root mean square of 2.92. On their own k-mesh, these sums have 0.52 states per eV and atom at the Fermi level.", "The resistivity times λ is 24.0 × 10⁻¹⁶ Ω m² in the ab plane and 19.7 along c, with a harmonic mean of 22.4.", "The remaining notes are on the crystal's structure and ground state.", "The crystal lies 30 meV per atom above another structure of this formula, one built by analogy with a form of BaPd₃P, in space group I4_1md."]}, "run_times": {"this_property": ["r²SCAN single point with band energies (10 atoms, 250 k-points, bands at 48 k-points): 23 s on 4 vCPUs (AMD EPYC).", "r²SCAN single point with band energies, 4 runs (10 atoms, 250 k-points): from 12 s (bands at 252 k-points) to 19 s (bands at 320 k-points) on 16 vCPUs (AMD EPYC), summing to 62 s.", "BoltzTraP2, band interpolation and Boltzmann transport, 3 runs (10 atoms, 6 bands): from 3 s (48 irreducible k-points) to 4 s (105 irreducible k-points) on 4 vCPUs (AMD EPYC), summing to 10 s.", "Together these used 19 vCPU-minutes."]}}